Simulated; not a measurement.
{"formula": "LaCuSiN", "space_group": "P4/nmm", "property": "orbital make-up of the electronic states", "method": {"name": "r²SCAN, with Löwdin's projections of the states", "program": "our DFT code", "known_error": "In our tests on 61 crystals, our DFT code and VASP agreed within 0.05 eV on a centre and 1 point on a share nine times in ten, but another choice of orbitals often changes a share by 10 to 60% of itself, and typically moves a centre by 0.1 eV, or by 0.3 for an early metal's d and 0.7 for a metal's p."}, "notes": ["Our DFT code projects the states on free atoms' orbitals, made orthogonal by Löwdin's method, and our own script averages over energy, so counts and shares are approximate.", "A shell's centre is the mean energy of the middle 80% of its filled states, over all its element's atoms, and its marks are the means around their 10% and 90% points. Its count includes its share of the bonds, so a formally empty shell has one too.", "What a shell has below the lowest energy that is counted, as in the 2s bands of N, O and F, is left out, so its count can be short.", "Energies are from the Fermi level, and states are counted down to −12 eV. A shell may have gaps between its marks, so its centre is a mean and needn't be a level. Weight in a distant band can pull a mark far out, and the centre too.", "Densities of states are of both spins, and are converged to about 5%, except beside narrow peaks and in dips. Those at the Fermi level are averaged over about 0.1 eV, so beside a steep edge they take in its tail.", "The rest of the states lies in shells that aren't named, such as most elements' outer s, or in no orbital, as between the atoms. Most metals' empty p shells aren't projected on, so their neighbours' counts and shares take in part of that weight.", "The d shell of La is wide enough to take in part of the neighbours' states, so its weight in the filled states and at the Fermi level can be too high.", "The f shell of La is empty in the free atom, so its count is mixed in from other states, and its weight in the filled states and at the Fermi level depends much on the projection."], "values": {"filled_shells": {"La 5d": {"electrons_per_atom": 1.7, "centre_eV": -3.2, "lower_mark_eV": -6.5, "upper_mark_eV": -0.6}, "La 4f": {"electrons_per_atom": 0.2, "centre_eV": -2.31, "lower_mark_eV": -5.3, "upper_mark_eV": -0.3}, "Cu 3d": {"electrons_per_atom": 9.7, "centre_eV": -3.84, "lower_mark_eV": -5.0, "upper_mark_eV": -2.7}, "Si 3p": {"electrons_per_atom": 2.6, "centre_eV": -3.74, "lower_mark_eV": -6.7, "upper_mark_eV": -0.8}, "N 2p": {"electrons_per_atom": 4.1, "centre_eV": -3.76, "lower_mark_eV": -5.5, "upper_mark_eV": -2.0}}, "states_at_the_fermi_level_per_eV_per_atom": 0.23, "mean_states_per_eV_per_atom_in_ranges_from_the_fermi_level": {"−1.5 to 0 eV": 0.33, "−0.3 to 0 eV": 0.24, "0 to 0.3 eV": 0.22, "0 to 1.5 eV": 0.18}, "shares_at_the_fermi_level_percent": {"La 5d": 30, "Si 3p": 28, "Cu 3d": 11, "N 2p": 10, "La 4f": 8, "the rest": 13}, "states_at_the_fermi_level_per_eV_per_atom_of_its_element": {"La 5d": 0.27, "La 4f": 0.072, "Cu 3d": 0.098, "Si 3p": 0.25, "N 2p": 0.091}}, "structure": {"origin_choice": 2, "cell": {"a": 3.878, "c": 8.399}, "sites": [["La", "2c", 0.25, 0.25, 0.3397], ["Cu", "2a", 0.75, 0.25, 0], ["Si", "2c", 0.25, 0.25, 0.8423], ["N", "2c", 0.25, 0.25, 0.6325]], "relaxed_in": "r²SCAN", "starting_structure": "a calculated one from the Alexandria database"}, "ground_state": {"method": "r²SCAN", "program": "our DFT code", "energy_above_hull_meV_per_atom": 1, "magnetic_order": "none"}, "notes_on_the_results": {"notes": ["Within 1.5 eV of the Fermi level the density of states, per eV and atom and averaged over about 0.1 eV, is highest (0.43) at −1.15 eV. It stays above half of that from −2.23 to +0.23 eV, which reaches beyond those 1.5 eV. Within 1.5 eV of the Fermi level it is lowest (0.15) at +0.80 eV."]}, "run_times": {"this_property": ["Our DFT code, r²SCAN single point with density of states (8 atoms, 405 k-points, 2,312-point k-mesh for the density of states): 11 s on 16 vCPUs (AMD EPYC)."]}}